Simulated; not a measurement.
{"step": "HI* → H* + I*", "covered_by": "(Cp)*, 4 in the cell, or 2.3 a nm²", "abbreviations": {"Cp": "cyclopentadienyl, C5H5"}, "face": "Mo(110)", "about": "Part of a network of reactions for the thermal atomic layer deposition of Mo on itself. The slab was cut from the crystal at rev-vdW-DF2's lattice (a = 3.149 Å), and is 6.7 Å thick, with its lowest 50% of atoms held. In rev-vdW-DF2's tests of this slab with Cl, CO and an adatom, a finer k-mesh than the energies' moved an energy of adsorption by up to 0.03 eV (1.5%), a wider cell (where the site was the same) by 0.02 eV (0.8%), and more held layers by 0.02 eV (0.9%), where the percentages are of those energies' mean size. ", "method": "Plane-wave PAW DFT in our DFT code. rev-vdW-DF2 made the structures and vibrations, from starts that learned potentials proposed, and r²SCAN+rVV10, optB88-vdW and RPBE are single points on those structures. optB88-vdW is close kin to rev-vdW-DF2, so their agreement shows little. RPBE has no dispersion, so it binds large fragments too weakly, to the slab and to each other. A star marks what is adsorbed. Energies are electronic, with no zero-point energy unless they say so. PET-MAD ran with D3 dispersion. The slab is Mo100, with its lowest 50 atoms held, in a cell of 1.75 nm² by 22.5 Å, with a dipole correction. Its k-mesh is 2×2 shifted for structures and 3×3 for energies, which are extrapolated from a Gaussian smearing of 0.2 eV. Each energy had a search for lower electronic states. rev-vdW-DF2's also tested for a magnet, and the other methods have spin only where it found one. In a bond or a structure the slab's atoms are marked (s) and the layer's (l), and z is from the slab's highest atom under the layer alone. Atoms count as bonded within 1.22 times the sum of their covalent radii plus 0.1 Å, and hollows of different stacking aren't told apart. Wavenumbers are with the slab held still, so by the reduced mass the stretch of a bond to one of its atoms is too low, by up to about half where that atom is much the lighter. The layer is held still too, so the stretch of a heavy atom's bond to one of its light atoms can be several times too low. The layer's copies are spectators, and whatever the equation names is added to them. Every structure has that same count, which stay whole on the slab but are arranged anew, and its energy is taken against the layer alone, as its own search arranged it, which needn't be the lowest way. What is added can squeeze the spectators into the rest of a small cell, which can cost more than on a wide face at this coverage. Only a metal atom that is added, bare or in a complex, may bond to spectators, and not if one of its ligands is their like. Any other bond to one counts as another species, and so as another step. Whether such a layer would form, or last at a process's temperature, isn't tested here. Each reactant and product is at its lowest found, in a cell of its own with the whole layer.", "the_layer_alone_in_rev-vdW-DF2": {"copies_by_their_bonds": {"C to 1 Mo; C to 2 Mo (×4)": 4}}, "search": "The learned potential PET-MAD began 18 scans and 40 guesses with the bonds half made, tried tops in 112 further arrangements of the spectators, and refined the lowest. DFT tried 3 of its lowest paths, and a lower one may exist. Moves between sites, of the spectators too, are taken to be faster than the step.", "known_errors": ["Against 15 barriers of small molecules on Ru, Rh, Ir and NiAl, derived from measurements (three are those of functionals that match molecular beams, one of them RPBE), the mean absolute error was 0.41 eV (46% of the mean size) in rev-vdW-DF2, 0.50 (55%) in r²SCAN+rVV10, 0.35 (39%) in optB88-vdW and 0.16 (18%) in RPBE. On average rev-vdW-DF2 put the 7 from the gas 0.56 eV (77%) too low, the 5 splittings on the surface 0.29 eV (31%) too low and the 3 recombinations 0.28 eV (22%) too high. In rev-vdW-DF2, 29 differences between them of over 0.2 eV (0.87 on average) were 58% off, and 86% had the right sign. So rev-vdW-DF2 missed our pass mark (0.2 eV and 25%, with differences under 50% off and 85% right in sign). RPBE met it. Trends between faces are barely tested. No measured case had a halogen, a precursor or a large ligand, or was on Mo or a silicide.", "That check is of clean faces. Among spectators only two values were checked, water's binding among O on Ru and CO's barrier to burning among O on Rh (with 0.44 of a layer, against the measured 0.5), and the mean absolute error was 0.18 eV (20% of the mean size) in rev-vdW-DF2, 0.33 (37%) in r²SCAN+rVV10, 0.18 (21%) in optB88-vdW and 0.27 (30%) in RPBE. These are too few for a pass.", "A lower arrangement may exist. A fragment that is no step's reactant has seldom had such a start.", "Of 161 random states and tops on covered faces, a search twice as long from another seed found one lower by over 0.1 eV for 29 (18%), by 1.12 eV at most, and only a higher one for 25. It found one for 1 of the 2 that had none.", "In 14 random cases with no spin in the narrower cells, VASP's r²SCAN+rVV10 gave the saddles' heights over their two ends within 0.008 eV of this program's on average (1.0% of their mean size), and 0.04 eV at worst."], "outcome": "The top is a saddle that was converged on DFT's forces, with a negative curvature along its mode. DFT relaxations from its two sides gave the structures before and after it. Those could stop at 0.05 eV/Å, so either may be a shelf and no true minimum. The saddle's mode hardly changes the reacting I–H distance, so it's mainly another motion, such as a turn, a slide or an approach to the slab.", "top_above_the_reactants_eV": {"covered": {"rev-vdW-DF2": 0.05, "r²SCAN+rVV10": 0.04, "optB88-vdW": 0.05, "RPBE": 0.08, "range": "0.04 eV, of values near zero (0.01 eV without RPBE)"}, "clean": {"rev-vdW-DF2": 0.02, "r²SCAN+rVV10": 0.01, "optB88-vdW": 0.03, "RPBE": 0.04}}, "top_above_the_free_molecule_eV": {"covered": {"rev-vdW-DF2": -0.85, "r²SCAN+rVV10": -0.93, "optB88-vdW": -0.87, "RPBE": 0.09, "range": "1.02 eV, 149% of their mean size (0.08 eV without RPBE)", "signs": "differ, but only by RPBE's"}, "clean": {"rev-vdW-DF2": -0.89, "r²SCAN+rVV10": -0.99, "optB88-vdW": -0.86, "RPBE": -0.27}}, "top_above_the_products_eV": {"covered": {"rev-vdW-DF2": 2.59, "r²SCAN+rVV10": 2.86, "optB88-vdW": 2.59, "RPBE": 2.53, "range": "0.33 eV, 12% of their mean size (0.27 eV without RPBE)"}, "clean": {"rev-vdW-DF2": 2.46, "r²SCAN+rVV10": 2.68, "optB88-vdW": 2.46, "RPBE": 2.41}}, "reaction_energy_eV": {"covered": {"rev-vdW-DF2": -2.54, "r²SCAN+rVV10": -2.82, "optB88-vdW": -2.54, "RPBE": -2.45, "range": "0.37 eV, 14% of their mean size (0.28 eV without RPBE)", "signs": "agree"}, "clean": {"rev-vdW-DF2": -2.44, "r²SCAN+rVV10": -2.66, "optB88-vdW": -2.44, "RPBE": -2.37}}, "rise_of_the_top_from_the_clean_face_eV": {"rev-vdW-DF2": 0.04, "r²SCAN+rVV10": 0.07, "optB88-vdW": 0.0, "RPBE": 0.36, "range": "0.36 eV, 306% of their mean size (0.07 eV without RPBE)", "signs": "too near zero to tell"}, "rates": {"about": "By transition-state theory, at kT/h over the highest in free energy of the top and the two sides, with no tunnelling, diffusion or count of equivalent paths. Where two fragments meet, a constant is per site, and is to be multiplied by both coverages. The adsorbate's atoms vibrate harmonically on a rigid slab, with imaginary modes and those under 50 cm⁻¹ raised to that, which understates the entropy of what is loosely bound. They leave out the layer's own vibrations and the entropy of its arrangements.", "°C": [200, 300, 400], "forward": {"rev-vdW-DF2_zero_point_change_to_the_top_eV": -0.04, "rev-vdW-DF2_prefactor_over_the_top_at_300_°C_per_s": "5.1e+12", "log10_rate_constant_per_s": {"rev-vdW-DF2": [12.5, 12.6, 12.7], "r²SCAN+rVV10": [12.6, 12.7, 12.7], "optB88-vdW": [12.5, 12.6, 12.6], "RPBE": [12.2, 12.4, 12.4], "range": [0.4, 0.3, 0.3], "range_without_RPBE": [0.1, 0.1, 0.1]}}, "backward": {"rev-vdW-DF2_zero_point_change_to_the_top_eV": -0.09, "rev-vdW-DF2_prefactor_over_the_top_at_300_°C_per_s": "1.5e+13", "log10_rate_constant_per_s": {"rev-vdW-DF2": [-13.5, -8.8, -5.4], "r²SCAN+rVV10": [-16.4, -11.2, -7.5], "optB88-vdW": [-13.6, -8.8, -5.5], "RPBE": [-12.9, -8.3, -5.0], "range": [3.5, 2.9, 2.5], "range_without_RPBE": [2.9, 2.4, 2.1]}}, "from_the_gas": {"about": "Of an ideal gas that is trapped at every collision, and then either leaves or takes this step, on 15 sites a nm². It assumes a free way to where the path begins, which may be a ready hole in the layer, so the real chance may be orders of magnitude lower.", "collisions_per_site_and_s_at_10_Pa": [7100.0, 6500.0, 6000.0], "log10_chance_per_collision_if_the_way_in_is_free": {"rev-vdW-DF2": [0.0, 0.0, 0.0], "r²SCAN+rVV10": [0.0, 0.0, 0.0], "optB88-vdW": [0.0, 0.0, 0.0], "RPBE": [-3.0, -2.8, -2.6], "range": [3.0, 2.8, 2.6], "range_without_RPBE": [0.0, 0.0, 0.0]}}}, "in_rev-vdW-DF2": {"apart": {"HI*": "I to 3 Mo", "H*": "H to 3 Mo", "I*": "I to 3 Mo"}, "along_the_path": {"before": {"eV_against_the_top_on_the_structures_mesh": -0.05, "parting_I1–H2_Å": 1.84, "bonded": "I to 3 Mo"}, "top": {"eV_against_the_top_on_the_structures_mesh": 0.0, "parting_I1–H2_Å": 1.92, "bonded": "I to 3 Mo"}, "after": {"eV_against_the_top_on_the_structures_mesh": -2.46, "parting_I1–H2_Å": 3.2, "bonded": "I to 3 Mo; H to 2 Mo"}}, "at_the_top": {"bonds_to_the_slab_Å": {"I1–Mo(s)": [2.83, 2.92, 3.0]}, "own_bonds_Å": {"I1–H2": 1.92}, "bader_charge_e": -0.38, "bader_charges_e": {"I1": -0.15, "H2": -0.22}, "work_function_eV": {"the_layer_alone": 3.47, "with_it": 3.69}, "wavenumbers_cm-1": "147i 62 72 127 285 852", "to_the_nearest_spectators_Å": ["H2–H(l) 2.64", "I1–H(l) 3.02", "I1–H(l) 3.16"], "structure_Å": "I1 0.00 0.00 2.23; H2 -1.50 0.53 3.30; Mo(s) -0.36 -1.49 -0.14; Mo(s) -1.35 1.13 -0.11; Mo(s) 1.45 1.09 -0.16; H(l) -3.55 1.95 2.45; H(l) -0.07 2.98 2.70; H(l) -2.04 -2.40 2.50"}}, "notes": ["Some of the clean face's values are from a cell of another width.", "On the clean face, the saddle's mode hardly changes the reacting I–H distance, so it's mainly another motion, such as a turn, a slide or an approach to the slab."], "doubts": ["The barrier to getting through the layer from the gas has no estimate here, and may be what limits this step.", "Some of these results are doubtful; see the notes after them."], "notes_on_the_results": {"doubts": ["In rev-vdW-DF2 1 of 5 starts of HI* on the clean face didn't stay as they were. The lowest of those became H* + I*, 2.49 eV below the given state, which may be short-lived."]}, "run_times": ["a search for a fragment's layers with the learned potential PET-MAD (190 atoms): 2,971 s on 16 vCPUs (AMD EPYC).", "anneals by molecular dynamics, and relaxations with a learned potential, and not DFT (140 atoms): 164 s on one shared H100.", "relaxations with a learned potential, and not DFT (140 atoms): 1 s on one shared H100.", "rev-vdW-DF2 relaxation of a slab in our DFT code, 4 runs (140 atoms): 162 to 389 s each on 16 vCPUs (AMD EPYC).", "rev-vdW-DF2 single point on a slab in our DFT code, with a search for lower electronic states, 4 runs (140 to 142 atoms): 57 to 1,233 s each on 16 vCPUs (AMD EPYC, Intel Xeon).", "a search for a fragment's poses with the learned potential PET-MAD (102 atoms): 227 s on 16 vCPUs (Intel Xeon).", "a search for a step's saddles with the learned potential PET-MAD, 2 runs (102 to 142 atoms): 1,050 to 1,722 s each on 16 vCPUs (AMD EPYC, Intel Xeon).", "a search for a fragment's poses among spectators with the learned potential PET-MAD (142 atoms): 392 s on 16 vCPUs (AMD EPYC).", "rev-vdW-DF2 search for a saddle and its ends in our DFT code, with the learned potential PET-MAD choosing the steps (142 atoms): 1,882 s on 16 vCPUs (AMD EPYC).", "r²SCAN+rVV10 single point on a slab in our DFT code, with a search for lower electronic states, 2 runs (140 to 142 atoms): 674 to 787 s each on 16 vCPUs (Intel Xeon).", "optB88-vdW single point on a slab in our DFT code, with a search for lower electronic states, 2 runs (140 to 142 atoms): 139 to 301 s each on 16 vCPUs (AMD EPYC, Intel Xeon).", "RPBE single point on a slab in our DFT code, with a search for lower electronic states, 2 runs (140 to 142 atoms): 88 to 93 s each on 16 vCPUs (AMD EPYC).", "rev-vdW-DF2 force constants of an adsorbate by finite differences in our DFT code (142 atoms): 1,362 s on 16 vCPUs (Intel Xeon)."]}